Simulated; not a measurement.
{"formula": "SrCrF4", "space_group": "C2/c", "property": "effective masses", "method": {"name": "r²SCAN+U without spin–orbit coupling or phonons, as the bare bands' conductivity masses, averaged over each edge's carriers at 300 K", "program": "The DFT code and BoltzTraP2 26.3.1"}, "notes": ["A carrier's mass is the harmonic mean over directions.", "The distance to the next band is the least at one k-point, among the states within 0.1 eV of the edge.", "A density-of-states mass is that of one band with both spins which would hold as many carriers.", "The moments are held in their order, which a real crystal may have lost at 300 K. Another order, even of nearly the same energy, can halve or double a heavy mass.", "These masses can depend strongly on the U, and with the same U two codes differed by a quarter in one of our tests. Real carriers in such a crystal may hop as small polarons, which are left out.", "Coordinates of k are in the reciprocal axes of the conventional cell.", "The remaining notes are on the crystal's structure and ground state.", "In our tests on five chlorides and bromides, the gap in r²SCAN with a U was up to 1.5 eV too narrow. We have tested no fluoride, whose gap may be several eV too narrow.", "r²SCAN+U can choose the wrong magnetic order, or give one to a crystal that really has none."], "caution": "Some of these results are doubtful; see the notes after them.", "values": {"electron_mass_mₑ": 14, "electron_masses_by_direction_mₑ": {"along b": 8.3, "at 17° from c": 16, "at 17° from the normal to the bc plane": 27}, "electron_density_of_states_mass_mₑ": 9.9, "effective_density_of_conduction_states_at_300_K_per_cm3": 7.8e+20, "conduction_bottom_at": "near k = (0.13, 0, 0.26)", "distance_to_the_next_conduction_band_of_its_spin_eV": 0.0, "distance_to_the_conduction_bottom_of_the_other_spin_eV": 0.27, "hole_mass_mₑ": 16, "hole_masses_by_direction_mₑ": {"along b": 12, "along c": 14, "normal to the bc plane": 27}, "hole_density_of_states_mass_mₑ": 9.0, "effective_density_of_valence_states_at_300_K_per_cm3": 6.7e+20, "valence_top_at": "zone-boundary point k = (0, 1, 0)", "distance_to_the_next_valence_band_of_its_spin_eV": 0.0, "distance_to_the_valence_top_of_the_other_spin_eV": "over 3"}, "structure": {"cell": {"a": 7.171, "b": 11.205, "c": 5.627, "beta": 128.79}, "sites": [["Sr", "4e", 0, 0.1271, 0.25], ["Cr", "4e", 0, 0.6159, 0.25], ["F", "8f", 0.1674, 0.265, 0.6842], ["F", "8f", 0.2293, 0.4989, 0.2903]], "relaxed_in": "r²SCAN+U (U = 1 eV on Cr)", "starting_structure": "a calculated one from the Alexandria database"}, "ground_state": {"method": "r²SCAN+U", "program": "dft", "energy_above_hull_meV_per_atom": 37, "magnetic_order": "ferromagnetic"}, "notes_on_the_results": {"notes": ["Holes, whose edge lies at the zone-boundary point k = (0, 1, 0): 12.0 mₑ along b, 14.5 along c and 26.8 normal to the bc plane, with a harmonic mean of 15.8. Their density-of-states mass, that of one band with both spins which would hold as many carriers as all their valleys do, is 8.97 mₑ. At the edge's own wavevector, the next band of its spin lies 0.04 eV lower. Among the states within 0.1 eV of the edge, that vertical distance falls to zero. The other spin's edge lies about 4.10 eV lower.", "HSE06 puts the conduction bottom at Γ, so the electrons' masses may differ from these.", "The remaining notes are on the crystal's structure and ground state.", "The crystal lies 37 meV per atom above another structure of this formula, a measured one (COD 1534091) in space group I4/mcm.", "The lowest calculated mixture of competing phases rests on the fitted energy of Cr, with which that metal's compounds are usually off by 0.1 eV for each of its atoms, and seldom by over 0.3. Alloys and other metal-rich compounds of Cr are left out in r²SCAN+U, and one of them might lower the mixture."], "on_the_method": {"known_error": "We have no test on magnets or on bands as narrow as its electrons' and holes', whose masses depend strongly on the functional and the U, and whose real carriers often hop as small polarons."}}, "run_times": {"this_property": ["r²SCAN+U single point with band energies, 6 runs (12 atoms, 256 k-points, spin-polarised): from 13 s (bands at 1 k-point) to 53 s (bands at 320 k-points) on 16 vCPUs, summing to 3.2 min.", "BoltzTraP2, band interpolation and Boltzmann transport (12 atoms, 8 bands, 357 irreducible k-points): 6 s on 4 vCPUs (AMD EPYC).", "Together these used 52 vCPU-minutes."]}}